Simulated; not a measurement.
{"formula": "LiBr", "space_group": "Fm-3m", "property": "relaxed structure and ground state", "method": {"name": "BEEF-vdW", "program": "VASP 6.6.1", "in_general": "The crystal is relaxed with density functional theory in VASP, a plane-wave PAW code, using BEEF-vdW, a nonlocal van der Waals functional that was trained on molecules, solids and surfaces, with spin. DFT starts from a learned potential's guess (PET-MAD or PET-OMat) where that lies near the starting structure, and from the starting structure too where the guess goes far. A few collinear magnetic orders are tried wherever a moment survives, and the relaxation keeps the starting symmetry unless such an order lowers it. All this is at 0 K, for perfectly ordered crystals, without zero-point energy, spin–orbit coupling or a Hubbard U. VASP gives the energies, forces and stresses, and our own optimiser moves the atoms and the cell, with the stress corrected for the finite cutoff."}, "structure": {"cell": {"a": 5.514}, "sites": [["Li", "4a", 0, 0, 0], ["Br", "4b", 0.5, 0.5, 0.5]], "relaxed_in": "BEEF-vdW", "starting_structure": "a measured one from the Crystallography Open Database", "before_relaxation": {"space_group": "Fm-3m", "cell": {"a": 5.501}, "sites": [["Li", "4a", 0, 0, 0], ["Br", "4b", 0.5, 0.5, 0.5]]}}, "values": {"volume_Å3_per_atom": 20.96, "density_g_per_cm3": 3.44, "formation_energy_eV_per_atom": -1.58, "band_gap_eV": 5.07, "least_direct_gap_eV": 5.07, "magnetic_order": "none"}, "measured": ["Measured at an unlisted temperature: a = 5.501 Å (Wyckoff, Crystal Structures, volume 1, 1963; COD 9008664). The relaxed volume is 0.7% larger."], "notes_on_the_results": {"notes": ["Relaxed LiBr: space group Fm-3m, 2 atoms in the primitive cell, 20.96 Å³ per atom, 3.44 g/cm³", "Neighbours: Li has 6 Br at 2.76 Å [LiBr₆ octahedron]. Br has 6 Li at 2.76 Å. The shortest Li–Li distance is 3.90 Å.", "Formation energy: −1.580 eV per atom, from bcc Li (space group Im-3m) and solid Br₂ (space group Cmce).", "Magnetism: no moments survive from a start with parallel spins.", "Band gap (BEEF-vdW): 5.07 eV, direct, at Γ. The valence bands are as high at a point near k = (0.18, 0.18, 0), to within 0.01 eV. Here k is in the reciprocal axes of the conventional cell."]}, "run_times": {"this_calculation": ["VASP, BEEF-vdW single point, 2 runs (2 atoms): 8 s (5×5×5 k-mesh, spin-polarised, light settings) and 10 s (8×8×8 k-mesh) on 16 vCPUs (AMD EPYC).", "The learned potential PET-OMat, finite-difference Hessian to precondition DFT's relaxation (2 atoms): 9 s on 4 vCPUs (AMD EPYC).", "VASP, BEEF-vdW relaxation (2 atoms, 5×5×5 k-mesh, 2 steps): 11 s on 16 vCPUs (AMD EPYC).", "VASP, BEEF-vdW single point with band energies (2 atoms, 6×6×6 k-mesh, bands at 77 k-points): 15 s on 16 vCPUs (AMD EPYC).", "Together these used 12 vCPU-minutes."]}}